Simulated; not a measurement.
{"formula": "TlCrGeTe3", "space_group": "P2_1/m", "property": "magnetic ground state among collinear orders", "method": {"name": "r²SCAN+rVV10", "program": "dft", "known_error": "On metals of V to Ni other than oxides and halides in our tests, it told rightly whether a magnet has a net moment or is an antiferromagnet in 82 of 96, made strong magnets' net moments 14% too large on average, and gave moments to 13 of 22 that have no magnetic order. Its competing phases and elements may have used any of our builds. Put on one zero, their energies agreed within 0.13 meV per atom in nine of ten, but about one magnetic run in fifty ended in another state."}, "notes": ["The moments are spins alone, and a site's is that within a sphere whose radius is about 0.4 of its atom's shortest bond.", "A label such as Te1 counts that element's sites, in the structure's order.", "The values with spin–orbit coupling rest on a further run, with no atom moved and the spins started along c. All the others leave it out.", "The polarisation is averaged over about 0.1 eV.", "In our tests, without rVV10, r²SCAN made most magnetic metals' net moments too large, a few by over half. A weak moment can be several times too large, and even a large one may not be real."], "caution": "Some of these results are doubtful; see the notes after them.", "values": {"magnetic_order": "ferromagnetic", "kind_of_order_is_decided_in_this_method": false, "net_moment_μB_per_formula_unit": 3.0, "magnetisation_T": 0.2, "site_moments_μB": {"Cr": 3.16, "Te1": -0.08, "Te2": -0.15, "Te3": -0.04}, "spin_polarisation_at_fermi_level_percent": 90, "whole_band_gap_of_the_insulating_spin_eV": 0.83, "with_spin_orbit": {"sizes_of_spin_moments_μB": {"Cr": 3.18, "Te": {"from": 0.05, "to": 0.15}}, "net_spin_moment_μB_per_formula_unit": 3.01}, "without_it_on_the_same_k_points": {"sizes_of_spin_moments_μB": {"Cr": 3.16, "Te": {"from": 0.04, "to": 0.15}}, "net_spin_moment_μB_per_formula_unit": 3.0}, "list_of_orders": [{"order": "parallel spins", "energy_meV_per_magnetic_atom": 0}, {"order": "spins opposed in none of the Cr–Cr pairs at 4.02 Å, all at 8.18 Å and none at 8.31 Å", "energy_meV_per_magnetic_atom": 0.4}, {"order": "spins opposed in none of the Cr–Cr pairs at 4.02 Å, none at 8.18 Å and all at 8.31 Å", "energy_meV_per_magnetic_atom": 4.5}, {"order": "spins opposed in none of the Cr–Cr pairs at 4.02 Å, all at 8.18 Å and all at 8.31 Å", "energy_meV_per_magnetic_atom": 4.7}]}, "structure": {"cell": {"a": 8.637, "b": 4.024, "c": 10.622, "beta": 107.29}, "sites": [["Tl", "2e", 0.2252, 0.25, 0.2739], ["Cr", "2e", 0.6376, 0.25, 0.1575], ["Ge", "2e", 0.1176, 0.25, 0.5486], ["Te", "2e", 0.1306, 0.25, 0.8034], ["Te", "2e", 0.5917, 0.25, 0.893], ["Te", "2e", 0.6535, 0.25, 0.4243]], "relaxed_in": "r²SCAN+rVV10", "starting_structure": "a calculated one from the Open Quantum Materials Database"}, "ground_state": {"method": "r²SCAN+rVV10", "program": "dft", "energy_above_hull_meV_per_atom": 29}, "notes_on_the_results": {"notes": ["By their coarse meshes of k-points, the list's energies can be several meV off.", "The magnetic order is undecided, since the lowest states are too close to rank with confidence. One of them has opposed spins and no net moment, and the values are for another.", "This is the lowest state found from ten collinear starts. The list's distances and energies, per Cr, are from rougher runs with fewer k-points, on the structure relaxed from parallel spins. With the two compared states relaxed and with the full k-points, the best other state lies 0.1 meV per Cr higher. The gap depends on the order: in r²SCAN+rVV10 and on the same k-points, another state, with opposed spins and no net moment, has a gap of 0.36 eV. The list leaves out further states, from +24 up.", "It is a half-metal, with its gap in the minority spin. The polarisation's average reaches an edge of that gap, so the polarisation isn't a half-metal's 100% in the other spin, and the crystal may only be near one.", "The ground state's bands, in r²SCAN+rVV10, touch or overlap only slightly, and that functional can close a real gap.", "Spin–orbit coupling takes the ground state's density of states at the Fermi level from 0.05 to 0.10 per eV per atom."]}}